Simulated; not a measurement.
{"formula": "Er5Ni3Al3Ge4", "space_group": "Pmmn", "property": "optical response and colour of a metal", "method": {"name": "r²SCAN", "program": "our DFT code", "known_error": "In our tests on 21 metals, its reflectance near 633 nm missed the measured one by 4 percentage points in the median, but by 19 to 28 in copper, TiN and AuAl₂, and in an earlier test by 38 in VN."}, "notes": ["The spectrum is that of independent particles, without local fields or spin–orbit coupling. The free electrons' damping isn't calculated, but taken as 0.1 eV. The transitions between bands are smeared by 0.1 eV, and their lifetimes, which would smooth peaks and dips, are left out.", "A reflectance is a flat surface's at normal incidence, and the colour is that of its mirror reflection in daylight. They and ε are means over polarisations. The film is free-standing and has that mean ε, and the sunlight is AM1.5G. The sphere is far smaller than the wavelength, and a value for a range is a mean over photon energy.", "The 4f electrons of Er are held in the core, so every transition from or to them is missing.", "The lowest plasmon is taken as the first energy at which ε₁ rises through zero with an ε₂ under 2, or under 5 if that zero is sharp. The strongest peak of energy loss can lie far higher. Over 8 eV ε₁ often grazes zero, so the plasmon can be many eV wide, and another zero could have counted. Its energy hasn't been tested against measurement.", "The remaining notes are on the crystal's structure and ground state.", "Er is calculated as trivalent, with its 4f electrons held in the core, so their moment and levels are left out. Its PAW file is pslibrary's, regenerated with an added f projector that was set by agreement with VASP."], "structure": {"origin_choice": 2, "cell": {"a": 4.155, "b": 18.991, "c": 6.829}, "sites": [["Er", "2a", 0.25, 0.25, 0.1117], ["Er", "4e", 0.25, 0.0707, 0.9984], ["Er", "4e", 0.25, 0.1187, 0.4939], ["Ni", "2a", 0.25, 0.25, 0.7036], ["Ni", "4e", 0.25, 0.5259, 0.6698], ["Al", "2b", 0.25, 0.75, 0.5287], ["Al", "4e", 0.25, 0.6782, 0.1859], ["Ge", "4e", 0.25, 0.5384, 0.2996], ["Ge", "4e", 0.25, 0.6459, 0.7918]], "relaxed_in": "r²SCAN", "starting_structure": "a measured one from the Crystallography Open Database"}, "values": {"unscreened_plasma_energy_of_free_electrons_eV": 1.47, "least_unscreened_plasma_energy_over_polarisations_eV": 1.19, "polarisation_of_plasmon_and_onset": "along b", "lowest_plasmon_eV": 15.98, "interband_onset_eV": null, "reflectance_percent": {"450 nm": 48, "550 nm": 49, "633 nm": 53, "650 nm": 53}, "permittivity_at_633_nm": {"ε1": 4.2, "ε2": 22}, "interband_ε2": {"0.5 eV": 48, "0.75 eV": 32, "1 eV": 25, "1.25 eV": 22, "1.5 eV": 24, "2 eV": 21, "3 eV": 16, "5 eV": 10}, "colour_CIELAB": {"L*": 76, "a*": 3, "b*": 2, "C*": 3}, "sunlight_absorbed_by_an_opaque_piece_percent": 48, "daylight_through_a_10_nm_film_percent": 24, "width_of_hyperbolic_range_eV": 0.0, "absorption_of_a_small_sphere_in_water_um2_per_um3": {"400 to 700 nm": 13, "700 to 1350 nm": 4.3}, "mean_interband_ε2_from_800_to_2500_nm": 28}, "ground_state": {"method": "r²SCAN", "program": "our DFT code", "energy_above_hull_meV_per_atom": 10, "magnetic_order_without_4f_moments": "none"}, "notes_on_the_results": {"notes": ["The free electrons' plasma energy is 1.47 eV (1.3 along a, 1.8 along b and 1.2 along c). The plasmon is given for light polarised along b, where the crystal conducts best. That polarisation's ε₁ first rises through zero at 0.40 eV, but with an ε₂ of 43 that is too damped to count as a plasmon. The lowest zero that is sharp, or has little loss, is the plasmon at 15.98 eV.", "For light polarised along b, the ε₂ of the transitions between bands is already over 1 at 0.3 eV, the lowest energy that is looked at, so no onset is given. A clear window, in which it stays under 1 just above the plasmon, is looked for only where the plasmon lies under 5 eV.", "At 633 nm, depending on the polarisation, it reflects 50% along a, 54% along b and 53% along c, a contrast of 4 points.", "The absorption of a small sphere of it in water has no strong, clear peak between 0.5 and 5 eV, but rises to 51 μm² per μm³ by 5 eV. The sphere's plasmon needs ε₁ near −3.5 and a small ε₂.", "From 3.47 eV to 4.69 eV, ε₁ is negative for one polarisation and positive for another, and that is the widest of several such stretches. But to count as hyperbolic it has to be larger in size than ε₂ in both, and no such range is 0.05 eV wide. Within that stretch it comes nearest at 3.91 eV, where ε is 2.4 + 13i along a, −2.9 + 15i along b and −1.2 + 12i along c."]}, "run_times": {"this_property": ["Our DFT code, r²SCAN single point with independent-particle optics (30 atoms, 120 k-points, 412 bands, k·p interpolation between the k-points): 4.1 min on 16 vCPUs (AMD EPYC)."]}}